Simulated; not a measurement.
{"formula": "YF3", "space_group": "P6_3cm", "property": "orbital make-up of the electronic states", "method": {"name": "r²SCAN, with Löwdin's projections of the states", "program": "our DFT code", "known_error": "In our tests on 61 crystals, our DFT code and VASP agreed within 0.05 eV on a centre and 1 point on a share nine times in ten, but another choice of orbitals often changes a share by 10 to 60% of itself, and typically moves a centre by 0.1 eV, or by 0.3 for an early metal's d and 0.7 for a metal's p."}, "notes": ["Our DFT code projects the states on free atoms' orbitals, made orthogonal by Löwdin's method, and our own script averages over energy, so counts and shares are approximate.", "A shell's centre is the mean energy of the middle 80% of its filled states, over all its element's atoms, and its marks are the means around their 10% and 90% points. Its count includes its share of the bonds, so a formally empty shell has one too.", "What a shell has below the lowest energy that is counted, as in the 2s bands of N, O and F, is left out, so its count can be short.", "Energies are from the valence-band top, and states are counted down to −12 eV. A shell may have gaps between its marks, so its centre is a mean and needn't be a level. Weight in a distant band can pull a mark far out, and the centre too.", "The shares of the highest filled and the lowest empty state are means over any states that are degenerate with them. Those within 0.3 eV can differ, since a flatter band nearby can outweigh that state.", "The rest of the states lies in shells that aren't named, such as most elements' outer s, or in no orbital, as between the atoms. Most metals' empty p shells aren't projected on, so their neighbours' counts and shares take in part of that weight.", "The d shell of Y is wide enough to take in part of the neighbours' states, so its weight in the filled states can be too high.", "The remaining notes are on the crystal's structure and ground state.", "The gap of a halide in r²SCAN is typically 25 to 35% too narrow, by our tests."], "structure": {"cell": {"a": 6.763, "c": 6.949}, "sites": [["Y", "6c", 0.3245, 0, 0], ["F", "2a", 0, 0, 0.0734], ["F", "4b", "1/3", "2/3", 0.4561], ["F", "6c", 0.2716, 0, 0.3311], ["F", "6c", 0.3852, 0, 0.6737]], "relaxed_in": "r²SCAN", "starting_structure": "a guess, made by putting other elements into another crystal's structure, and relaxing or resizing it with learned potentials"}, "values": {"filled_shells": {"Y 4d": {"electrons_per_atom": 0.9, "centre_eV": -2.6, "lower_mark_eV": -3.6, "upper_mark_eV": -1.1}, "F 2p": {"electrons_per_atom": 5.6, "centre_eV": -1.7, "lower_mark_eV": -3.3, "upper_mark_eV": -0.4}}, "shares_within_0.3_eV_of_the_valence_band_top_percent": {"F 2p": 99, "Y 4d": 1, "the rest": 1}, "shares_within_0.3_eV_of_the_conduction_band_bottom_percent": {"Y 4d": 88, "F 2p": 4, "the rest": 9}, "shares_of_the_highest_filled_state_percent": {"F 2p": 99, "Y 4d": 1, "the rest": 1}, "shares_of_the_lowest_empty_state_percent": {"Y 4d": 89, "F 2p": 1, "the rest": 9}}, "ground_state": {"method": "r²SCAN", "program": "our DFT code", "energy_above_hull_meV_per_atom": 29, "magnetic_order": "none"}, "notes_on_the_results": {"notes": ["The remaining notes are on the crystal's structure and ground state.", "The crystal lies 29 meV per atom above another structure of this formula, a measured one (COD 4124705) in space group Pnma."]}, "run_times": {"this_property": ["Our DFT code, r²SCAN single point with density of states (24 atoms, 100 k-points, 800-point k-mesh for the density of states): 32 s on 16 vCPUs (AMD EPYC)."]}}